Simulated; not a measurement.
{"formula": "La6NiRh2", "space_group": "P2_1/c", "property": "orbital make-up of the electronic states", "method": {"name": "r²SCAN, with Löwdin's projections of the states", "program": "our DFT code", "known_error": "In our tests on 61 crystals, our DFT code and VASP agreed within 0.05 eV on a centre and 1 point on a share nine times in ten, but another choice of orbitals often changes a share by 10 to 60% of itself, and typically moves a centre by 0.1 eV, or by 0.3 for an early metal's d and 0.7 for a metal's p."}, "notes": ["Our DFT code projects the states on free atoms' orbitals, made orthogonal by Löwdin's method, and our own script averages over energy, so counts and shares are approximate.", "A shell's centre is the mean energy of the middle 80% of its filled states, over all its element's atoms, and its marks are the means around their 10% and 90% points. Its count includes its share of the bonds, so a formally empty shell has one too.", "Energies are from the Fermi level, and states are counted down to −12 eV, or −17 for La 5d. A shell may have gaps between its marks, so its centre is a mean and needn't be a level. Weight in a distant band can pull a mark far out, and the centre too.", "Densities of states are of both spins, and are converged to about 5%, except beside narrow peaks and in dips. Those at the Fermi level are averaged over about 0.1 eV, so beside a steep edge they take in its tail.", "The rest of the states lies in shells that aren't named, such as most elements' outer s, or in no orbital, as between the atoms. Most metals' empty p shells aren't projected on, so their neighbours' counts and shares take in part of that weight.", "The d shell of La is wide enough to take in part of the neighbours' states, so its weight in the filled states and at the Fermi level can be too high.", "The f shell of La is empty in the free atom, so its count is mixed in from other states, and its weight in the filled states and at the Fermi level depends much on the projection."], "caution": "The crystal's structure or ground state is in some doubt; see the notes after the results.", "structure": {"cell": {"a": 6.868, "b": 7.419, "c": 12.339, "beta": 120.81}, "sites": [["La", "4e", 0.0814, 0.0609, 0.2502], ["La", "4e", 0.2652, 0.6765, 0.0843], ["La", "4e", 0.3871, 0.1747, 0.0669], ["Ni", "2a", 0, 0, 0], ["Rh", "4e", 0.3271, 0.1156, 0.7847]], "relaxed_in": "r²SCAN", "starting_structure": "a calculated one from the Alexandria database"}, "values": {"filled_shells": {"La 5d": {"electrons_per_atom": 2.2, "centre_eV": -1.66, "lower_mark_eV": -3.1, "upper_mark_eV": -0.2}, "La 4f": {"electrons_per_atom": 0.2, "centre_eV": -1.78, "lower_mark_eV": -2.9, "upper_mark_eV": -0.2}, "Ni 3d": {"electrons_per_atom": 8.8, "centre_eV": -2.37, "lower_mark_eV": -2.8, "upper_mark_eV": -2.0}, "Rh 4d": {"electrons_per_atom": 8.3, "centre_eV": -2.59, "lower_mark_eV": -3.1, "upper_mark_eV": -2.0}}, "states_at_the_fermi_level_per_eV_per_atom": 1.05, "mean_states_per_eV_per_atom_in_ranges_from_the_fermi_level": {"−1.5 to 0 eV": 0.73, "−0.3 to 0 eV": 0.92, "0 to 0.3 eV": 1.04, "0 to 1.5 eV": 1.37}, "shares_at_the_fermi_level_percent": {"La 5d": 71, "La 4f": 6, "Rh 4d": 4, "Ni 3d": 3, "the rest": 15}, "states_at_the_fermi_level_per_eV_per_atom_of_its_element": {"La 5d": 1.13, "La 4f": 0.1, "Ni 3d": 0.24, "Rh 4d": 0.21}}, "ground_state": {"method": "r²SCAN", "program": "our DFT code", "energy_above_hull_meV_per_atom": 44, "magnetic_order": "ferromagnetic", "kind_of_order_is_decided_in_this_method": false}, "notes_on_the_results": {"notes": ["Within 1.5 eV of the Fermi level the density of states, per eV and atom and averaged over about 0.1 eV, is highest (1.75) at +1.35 eV. Within 1.5 eV of the Fermi level it is lowest (0.29) at the lower end of that range.", "The remaining notes are on the crystal's structure and ground state.", "The magnetic order is undecided, since a rougher run with opposed spins, which are slight within the atomic spheres, ended near or below parallel spins and wasn't followed up. DFT often gives a metal weak moments that the real one lacks, so this one's may not be real."]}, "run_times": {"this_property": ["Our DFT code, r²SCAN single point with density of states (18 atoms, 100 k-points, 630-point k-mesh for the density of states, spin-polarised): 10 min on 16 vCPUs (Intel Xeon)."]}}